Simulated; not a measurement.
{"material": "YIn on GaN(0001)", "family": "contacts to nitride semiconductors", "design": {"semiconductor": "GaN", "face": "(0001)", "contact": "YIn"}, "name": "YIn on GaN(0001)", "semiconductor": "GaN", "semiconductor_face": "(0001)", "contact": "YIn", "contact_structure": "relaxed from COD 1539397", "contact_space_group": "Pm-3m", "spin": "none, so any magnetic order is left out", "terminating_element": null, "segregated_element": null, "method": "Periodic cells of alternating semiconductor and contact, each with two interfaces and its own orientation of the contact, which takes the strain. The learned potential PET-MAD chose each cell's endings and arrangement. Our DFT code then relaxed all but the semiconductor's middle in r²SCAN (PAW, 480 eV). A barrier joins r²SCAN's Fermi level to the bulk's HSE06 band edges through the electrostatic potential in that middle, with spin–orbit coupling in the valence edge. It is the named face's, and the interface energy is the mean of that face's and the opposite one's. The interface energy is against the bulk semiconductor and the strained contact, whose strain energy is the learned potential's, at the chemical potentials given, which are in the middle of any range that is left free, and against the pure element for any added atoms. That with no reservoir has each cell at the potentials that favour it least, of those that the two crystals allow. A relaxation has settled once its forces are under 0.12 eV/Å and the next step promises under 0.03 eV, or once they are under 0.35 eV/Å and two steps have gained under 0.03 eV.", "check_against_measurements": {"summary": "This method failed its comparison with measurements on such contacts. Against published electron barriers of 13 contacts on GaN and AlN, it was 1.16 eV off (root mean square), though studies of n-type and p-type layers differ by more than that among themselves. Within one study, the difference between two contacts was 1.00 eV off, which is worse than the 0.42 eV of predicting none. AlGaN₂, BN, most compounds and interface energies are unchecked. That comparison came before the search was made to favour stoichiometric faces, and a rerun of most of its cases was still worse than predicting none. The calculated gaps of GaN and AlN are 3.15 and 5.61 eV, against a measured 3.43 (Liu et al., MRS Proceedings) and 6.02 (Physical Review B 82, 075208, 2010). So these values are this method's, and aren't known to be a real contact's.", "properties": {}}, "notes": ["on this polar face the barrier is rough, as the potential's slope in the semiconductor's middle is followed in a straight line to the face", "every interface is clean and at 0 K; the search lets the outer 3 to 4 Å of each crystal mix, which for a reactive metal can take up most or all of the contact, as that may be only 11 Å thick", "the search is short and can miss the lowest arrangement, and the barriers have no image lowering or band bending", "the k-mesh is shifted to leave out the zone's centre, so states at a band's very edge aren't sampled; a negative barrier means that the Fermi level lies in the band, and its size is rough", "VASP supplied the band edges' small steps from the k-mesh to the true extrema, and the spin–orbit shift", "in choosing the cells, any more or less N than a stoichiometric face has was priced at whichever end of the semiconductor's range of chemical potentials favours it least", "the search could add or remove outer atoms, so the element that meets the contact needn't be the one that usually ends this face"], "caution": "Some of these results are doubtful; see the notes after them.", "electron_barrier_eV": 1.07, "hole_barrier_eV": 2.08, "hse06_band_gap_eV": 3.15, "interface_energy_J_per_m2": -0.26, "interface_energy_with_no_reservoir_J_per_m2": 0.43, "values_are": "means over the cells", "cells_without_a_result": 0, "barrier_standard_error_eV": 0.27, "barrier_standard_error_is": "from the 0.27 eV by which such a contact's cells usually scatter", "chemical_potentials_against_the_elements_eV": {"Ga": -0.65, "N": -0.65, "Y": -0.62, "In": -0.62}, "cells": [{"contact_face": "(100)", "contact_strains_percent": [4.0, 0.1], "area_angstrom2": 44.0, "formula": "Ga40In12N42Y16", "electron_barrier_eV": 1.07, "hole_barrier_eV": 2.08, "interface_energy_J_per_m2": -0.26, "rough_electron_barrier_at_the_opposite_face_eV": 0.32, "k_mesh": [6, 4, 1], "largest_force_eV_per_angstrom": 0.107, "relaxation_settled": true, "thickest_mixed_layer_angstrom": 2.3, "contact_atoms": 28, "contact_atoms_over_3.6_angstrom_from_the_semiconductors": 18, "structure_from_the_learned_potential": {"lattice_angstrom": [[0.0, 5.523, 0.0], [-7.971, -2.761, 0.0], [1.146, 0.692, 38.448]], "species": ["In", "In", "In", "Y", "Y", "Y", "N", "N", "N", "N", "N", "Ga", "Ga", "Ga", "Ga", "Ga", "N", "N", "N", "N", "N", "Ga", "Ga", "Ga", "Ga", "Ga", "N", "N", "N", "N", "N", "Ga", "Ga", "Ga", "Ga", "Ga", "N", "N", "N", "N", "N", "Ga", "Ga", "Ga", "Ga", "Ga", "N", "N", "N", "N", "N", "Ga", "Ga", "Ga", "Ga", "Ga", "N", "N", "N", "N", "N", "Ga", "Ga", "Ga", "Ga", "Ga", "N", "N", "N", "N", "N", "Ga", "Ga", "Ga", "Ga", "Ga", "Ga", "N", "N", "N", "Ga", "Ga", "Y", "N", "N", "Ga", "Ga", "N", "N", "Y", "Y", "Y", "In", "In", "In", "Y", "Y", "Y", "In", "In", "In", "Y", "Y", "Y", "In", "In", "In", "Y", "Y", "Y"], "cartesian_positions_angstrom": [[-7.969, -1.928, -14.546], [-2.579, 4.112, -14.45], [-5.381, 1.35, -14.448], [-5.369, -1.482, -12.625], [-2.593, 1.282, -12.623], [-7.967, 1.022, -12.406], [-1.574, 2.709, -10.868], [-6.39, -0.052, -10.868], [-7.967, 2.645, -10.787], [-3.209, 0.097, -10.728], [-4.754, 2.858, -10.729], [-7.967, -1.03, -10.106], [-1.657, 4.592, -10.071], [-6.305, 1.831, -10.071], [-3.214, 1.934, -9.953], [-4.748, -0.827, -9.954], [-7.967, -0.935, -8.162], [-1.605, 4.592, -8.138], [-6.359, 1.83, -8.138], [-3.182, 1.86, -8.062], [-4.782, -0.901, -8.062], [-7.968, 2.751, -7.483], [-6.396, 0.001, -7.449], [-1.568, 2.762, -7.449], [-4.793, 2.767, -7.427], [-3.172, 0.006, -7.427], [-6.383, 0.001, -5.518], [-3.182, 0.001, -5.503], [-4.786, 2.763, -5.503], [0.001, -0.002, -5.54], [-1.585, 2.762, -5.518], [0.002, 1.835, -4.859], [-4.784, -0.915, -4.857], [-6.382, 1.841, -4.858], [-1.586, 4.602, -4.858], [-3.184, 1.846, -4.857], [0.0, 1.841, -2.917], [-4.783, -0.92, -2.917], [-6.377, 1.841, -2.917], [-1.594, 4.602, -2.917], [-3.188, 1.841, -2.917], [-6.377, 0.0, -2.277], [-3.188, 0.0, -2.277], [-4.783, 2.761, -2.277], [0.0, 0.0, -2.277], [-1.594, 2.761, -2.277], [-6.377, 0.0, -0.32], [-3.188, 0.0, -0.32], [-4.783, 2.761, -0.32], [0.0, 0.0, -0.32], [-1.594, 2.761, -0.32], [0.0, 1.841, 0.32], [-4.783, -0.92, 0.32], [-6.377, 1.841, 0.32], [-1.594, 4.602, 0.32], [-3.188, 1.841, 0.32], [0.0, 1.841, 2.277], [-4.783, -0.92, 2.277], [-6.377, 1.841, 2.277], [-1.594, 4.602, 2.277], [-3.188, 1.841, 2.277], [-6.377, 0.0, 2.917], [-3.188, 0.0, 2.917], [-4.783, 2.761, 2.917], [0.0, 0.0, 2.917], [-1.594, 2.761, 2.917], [-6.38, 0.003, 4.893], [-3.212, -0.003, 4.856], [-4.792, 2.764, 4.932], [0.016, 0.005, 4.866], [-1.585, 2.747, 4.853], [0.005, 1.835, 5.508], [-4.794, -0.904, 5.556], [-6.394, 1.831, 5.569], [-1.596, 4.606, 5.404], [-3.174, 1.832, 5.493], [-1.544, 2.822, 8.04], [-1.608, 4.586, 7.305], [-3.018, 1.772, 7.429], [-7.964, -0.955, 7.497], [-3.106, -0.018, 8.082], [-0.108, -0.027, 8.143], [-4.701, 2.702, 8.457], [-4.799, -0.779, 7.547], [-6.517, 1.779, 7.553], [-6.45, -0.026, 8.229], [-1.697, -0.899, 10.109], [-6.618, -0.199, 10.217], [-4.746, 2.606, 10.75], [-0.716, 1.898, 10.862], [-4.6, -0.747, 11.146], [-6.743, 1.85, 11.159], [-1.562, -0.895, 12.957], [-4.097, 2.116, 12.974], [-6.788, -1.266, 13.479], [-6.834, 1.499, 14.882], [-4.044, -0.732, 14.939], [-1.619, 1.943, 14.878], [-6.823, -1.302, 16.69], [-4.264, 2.06, 16.759], [-1.404, -0.733, 16.785], [-6.811, 1.467, 18.542], [-4.137, -0.738, 18.542], [-1.541, 2.017, 18.526], [-6.823, -1.3, 20.371], [-4.267, 2.063, 20.301], [-1.396, -0.703, 20.295], [-6.817, 1.493, 22.179], [-4.081, -0.736, 22.101], [-1.588, 2.026, 22.099]]}, "structure_relaxed_in_r2scan": {"lattice_angstrom": [[0.0, 5.523, 0.0], [-7.971, -2.761, 0.0], [1.132, 0.651, 38.423]], "species": ["In", "In", "In", "Y", "Y", "Y", "N", "N", "N", "N", "N", "Ga", "Ga", "Ga", "Ga", "Ga", "N", "N", "N", "N", "N", "Ga", "Ga", "Ga", "Ga", "Ga", "N", "N", "N", "N", "N", "Ga", "Ga", "Ga", "Ga", "Ga", "N", "N", "N", "N", "N", "Ga", "Ga", "Ga", "Ga", "Ga", "N", "N", "N", "N", "N", "Ga", "Ga", "Ga", "Ga", "Ga", "N", "N", "N", "N", "N", "Ga", "Ga", "Ga", "Ga", "Ga", "N", "N", "N", "N", "N", "Ga", "Ga", "Ga", "Ga", "Ga", "Ga", "N", "N", "N", "Ga", "Ga", "Y", "N", "N", "Ga", "Ga", "N", "N", "Y", "Y", "Y", "In", "In", "In", "Y", "Y", "Y", "In", "In", "In", "Y", "Y", "Y", "In", "In", "In", "Y", "Y", "Y"], "cartesian_positions_angstrom": [[-7.96, -1.846, -14.486], [-2.597, 4.13, -14.459], [-5.367, 1.37, -14.45], [-5.335, -1.457, -12.664], [-2.622, 1.297, -12.663], [-7.97, 1.035, -12.466], [-1.578, 2.711, -10.833], [-6.392, -0.049, -10.831], [-7.971, 2.637, -10.738], [-3.219, 0.09, -10.708], [-4.755, 2.854, -10.705], [-7.97, -1.028, -10.126], [-1.661, 4.585, -10.087], [-6.311, 1.824, -10.085], [-3.211, 1.919, -9.97], [-4.762, -0.842, -9.967], [-7.971, -0.937, -8.141], [-1.61, 4.588, -8.118], [-6.361, 1.827, -8.116], [-3.185, 1.856, -8.052], [-4.786, -0.905, -8.05], [-7.971, 2.747, -7.5], [-6.399, -0.003, -7.459], [-1.572, 2.758, -7.46], [-4.794, 2.764, -7.44], [-3.177, 0.003, -7.44], [-6.383, -0.002, -5.508], [-3.184, 0.0, -5.496], [-4.786, 2.761, -5.496], [0.0, -0.004, -5.531], [-1.588, 2.76, -5.508], [-0.0, 1.832, -4.869], [-4.785, -0.918, -4.866], [-6.383, 1.839, -4.868], [-1.588, 4.6, -4.868], [-3.186, 1.844, -4.866], [0.0, 1.841, -2.917], [-4.783, -0.92, -2.917], [-6.377, 1.841, -2.917], [-1.594, 4.602, -2.917], [-3.188, 1.841, -2.917], [-6.377, 0.0, -2.277], [-3.188, 0.0, -2.277], [-4.783, 2.761, -2.277], [0.0, 0.0, -2.277], [-1.594, 2.761, -2.277], [-6.377, 0.0, -0.32], [-3.188, 0.0, -0.32], [-4.783, 2.761, -0.32], [0.0, 0.0, -0.32], [-1.594, 2.761, -0.32], [0.0, 1.841, 0.32], [-4.783, -0.92, 0.32], [-6.377, 1.841, 0.32], [-1.594, 4.602, 0.32], [-3.188, 1.841, 0.32], [0.0, 1.841, 2.277], [-4.783, -0.92, 2.277], [-6.377, 1.841, 2.277], [-1.594, 4.602, 2.277], [-3.188, 1.841, 2.277], [-6.377, 0.0, 2.917], [-3.188, 0.0, 2.917], [-4.783, 2.761, 2.917], [0.0, 0.0, 2.917], [-1.594, 2.761, 2.917], [-6.378, 0.004, 4.882], [-3.207, -0.003, 4.843], [-4.787, 2.764, 4.916], [0.02, 0.004, 4.852], [-1.581, 2.743, 4.839], [0.006, 1.833, 5.517], [-4.788, -0.901, 5.562], [-6.393, 1.83, 5.575], [-1.592, 4.601, 5.406], [-3.167, 1.829, 5.502], [-1.536, 2.82, 8.073], [-1.599, 4.576, 7.287], [-3.014, 1.773, 7.425], [-7.958, -0.961, 7.482], [-3.085, -0.022, 8.1], [-0.108, -0.029, 8.137], [-4.694, 2.705, 8.467], [-4.782, -0.779, 7.529], [-6.504, 1.788, 7.546], [-6.444, -0.029, 8.235], [-1.678, -0.907, 10.11], [-6.617, -0.212, 10.203], [-4.762, 2.597, 10.741], [-0.705, 1.898, 10.897], [-4.608, -0.779, 11.183], [-6.728, 1.824, 11.193], [-1.59, -0.882, 12.955], [-4.12, 2.113, 13.018], [-6.804, -1.237, 13.44], [-6.861, 1.535, 14.868], [-4.071, -0.706, 14.917], [-1.6, 1.964, 14.851], [-6.842, -1.266, 16.685], [-4.247, 2.071, 16.718], [-1.453, -0.718, 16.771], [-6.822, 1.53, 18.502], [-4.175, -0.742, 18.518], [-1.544, 2.025, 18.505], [-6.839, -1.262, 20.303], [-4.256, 2.046, 20.288], [-1.437, -0.703, 20.28], [-6.83, 1.56, 22.143], [-4.132, -0.759, 22.073], [-1.568, 2.01, 22.074]]}}], "notes_on_the_results": {"notes": ["in cell 1 one or more of the contact's atoms have at least four N neighbours, as in their nitride, which the mixed layer's thickness can miss; the barrier is that of this reacted interface", "in its cell the two crystals have mixed, so the interface isn't abrupt: the barrier there is that of the mixed layer found, and not of the contact's own crystal and face, and the interface energy includes the heat of that reaction, as far as this thin cell and short search let it go", "the search could add or remove atoms at the chemical potentials given, as if from a reservoir, and the interface energy includes what that gained; had the two crystals been their only source, with pure elements left over, the same cells would give 0.43 J/m², or less if those elements reacted in turn"]}, "run_times": ["structure search with the learned potential PET-MAD, 2 runs (68 to 110 atoms): 301 to 446 s each on 16 vCPUs (AMD EPYC).", "r²SCAN relaxation in our DFT code (110 atoms): 885 s on 16 vCPUs (Intel Xeon).", "r²SCAN single point in our DFT code (110 atoms): 336 s on 16 vCPUs (AMD EPYC)."]}